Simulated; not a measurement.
{"formula": "CuMg30NbO32", "space_group": "P4/mmm", "property": "band gap", "method": {"name": "HSE06, without phonons or spin–orbit coupling, but for the values that name the coupling", "program": "dft", "known_error": "In our tests on nine compounds of Cu with an early transition metal, HSE06 was usually too wide, by 0.3 eV on average, and in two such oxides of Ag it was within 0.25."}, "notes": ["Whether the gap is direct is left open, since the calculated cell is nearly 32 copies of a smaller one, whose bands it folds together.", "The remaining notes are on the crystal's structure and ground state.", "r²SCAN binds monovalent Cu in oxides too weakly against divalent Cu and the metal, by about 0.1 eV for each Cu atom in our test against measurement. So it makes Cu₂O unstable against CuO and Cu, though the real one is stable."], "caution": "The crystal's structure or ground state is in some doubt; see the notes after the results.", "values": {"band_gap_eV": 1.79, "gap_type": null, "least_direct_gap_eV": null, "band_gap_with_spin_orbit_eV": 1.76}, "structure": {"cell": {"a": 8.468, "c": 8.433}, "sites": [["Cu", "1a", 0, 0, 0], ["Mg", "1c", 0.5, 0.5, 0], ["Mg", "1d", 0.5, 0.5, 0.5], ["Mg", "2e", 0, 0.5, 0.5], ["Mg", "2f", 0, 0.5, 0], ["Mg", "4j", 0.2486, 0.2486, 0], ["Mg", "4k", 0.2505, 0.2505, 0.5], ["Mg", "8s", 0.2554, 0, 0.2442], ["Mg", "8t", 0.2508, 0.5, 0.2496], ["Nb", "1b", 0, 0, 0.5], ["O", "2g", 0, 0, 0.2654], ["O", "2h", 0.5, 0.5, 0.2502], ["O", "4i", 0, 0.5, 0.2506], ["O", "4l", 0.2613, 0, 0], ["O", "4m", 0.261, 0, 0.5], ["O", "4n", 0.2515, 0.5, 0], ["O", "4o", 0.2516, 0.5, 0.5], ["O", "8r", 0.2487, 0.2487, 0.2499]], "relaxed_in": "r²SCAN", "starting_structure": "a calculated one from the Materials Project"}, "ground_state": {"method": "r²SCAN", "program": "dft", "energy_above_hull_meV_per_atom": 87, "band_gap_eV": 0.5, "magnetic_order": "none"}, "notes_on_the_results": {"notes": ["The gap with spin–orbit coupling is HSE06's, less the 0.03 eV that the coupling takes from the gap in r²SCAN on this structure.", "The remaining notes are on the crystal's structure and ground state.", "Another structure of this formula, one from the Materials Project in space group P4/mmm too but with its atoms arranged differently, lies 12 meV per atom below the crystal."]}, "run_times": {"this_property": ["HSE06 single point with band energies (64 atoms, 3×3×3 k-mesh, bands at 5 k-points): 57 s on 32 vCPUs (Intel Xeon).", "r²SCAN+SOC single point with band energies (64 atoms, 36 k-points, with a search for the band edges over many further k-points): 72 s on 16 vCPUs (Intel Xeon).", "Together these used 50 vCPU-minutes.", "Of these, the runs added for a study of the band edges with spin–orbit coupling (methods run: r²SCAN+SOC) used 19 vCPU-minutes.", "A calculation may also rest on runs that weren't added for it."]}}